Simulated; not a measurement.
{"formula": "ZrTiCo2Ir2Zn2", "space_group": "P-4m2", "property": "Mössbauer parameters", "of": {"nucleus": "193Ir"}, "method": {"name": "r²SCAN", "program": "dft", "known_error": "These runs use the DFT code's usual PAW data, as the ground state did."}, "notes": ["The hyperfine field rests on the calculated magnetic order, leaves out its orbital and dipolar parts, which can be as large, and isn't given as a value. It has hardly been tested at this nucleus, and may be several times off.", "Spin–orbit coupling is left out, which can move the gradients at and beside Ir. In our tests it moved some heavy elements' by next to nothing, and Bi's in Bi₂Se₃ by over half.", "The gradients are those of the magnetic state, whose order, uneven filling of the orbitals or slight distortion can give a site a gradient or an asymmetry that the structure's symmetry forbids.", "A range runs over a site's atoms, which the magnetic state makes differ.", "The remaining notes are on the crystal's structure and ground state.", "r²SCAN puts the magnetic metals Cr, Fe and Co too low in energy beside many of their compounds, so one that has been made can seem unstable, most of all where that element is among its competing phases.", "r²SCAN can give a metal moments that are too large, or that the real one lacks, and can choose the wrong order."], "values": {"sites": {"Ir": {"isomer_shift_mm_per_s": 0.94, "quadrupole_splitting_mm_per_s": {"from": 0.49, "to": 0.56}, "Vzz_1e21_V_per_m2": {"from": 3.07, "to": 3.36}, "asymmetry": {"from": 0.49, "to": 0.68}, "contact_hyperfine_field_T": null}}}, "structure": {"cell": {"a": 4.247, "c": 6.272}, "sites": [["Zr", "1a", 0, 0, 0], ["Ti", "1c", 0.5, 0.5, 0.5], ["Co", "2g", 0, 0.5, 0.264], ["Ir", "2g", 0, 0.5, 0.7368], ["Zn", "1b", 0.5, 0.5, 0], ["Zn", "1d", 0, 0, 0.5]], "relaxed_in": "r²SCAN", "starting_structure": "a calculated one from the Open Quantum Materials Database"}, "ground_state": {"method": "r²SCAN", "program": "dft", "energy_above_hull_meV_per_atom": 67, "magnetic_order": "antiferromagnetic"}, "notes_on_the_results": {"notes": ["The parameters are for atoms at rest. Velocities are for the γ ray of 73 keV. The splitting has the sign of eQVzz, for the ground level's tabulated quadrupole moment Q of +751 mb (Stone, IAEA, INDC(NDS)-0833, 2021).", "At Ir, a coarser mesh of k-points changes the quadrupole splitting by 0.07 mm/s.", "At Ir the calculation gives a contact hyperfine field of size 15.8 to 17.4 T.", "By Löwdin's projections in the DFT code, Ir's d orbitals hold 8.21 electrons, and dxy + dx²−y² − (dxz + dyz)/2 − dz² is −0.01, with z along the axis of Vzz. These counts move charge from anions to cations, so they compare only between sites with like neighbours, and to about 0.03 electron. A positive imbalance makes Vzz more positive, but uneven p orbitals, which aren't counted, often outweigh it.", "The isomer shift is against Ir metal, from the density at the nucleus by a straight line that is fitted to the measured shifts of 7 sites. So few sites make the known error itself unsure, and five of them are complex ions, which we calculated in salts of our own choice."]}, "run_times": {"this_property": ["r²SCAN single point with electric field gradients (16 atoms, 800 k-points, spin-polarised): 96 s on 16 vCPUs (Intel Xeon).", "r²SCAN single point with electric field gradients on a coarser k-mesh as a check (16 atoms, 400 k-points, spin-polarised): 2.8 min on 16 vCPUs (Intel Xeon).", "r²SCAN single point (16 atoms, 384 k-points, spin-polarised): 2.2 min on 16 vCPUs (AMD EPYC).", "Together these used 1.8 vCPU-hours."]}}